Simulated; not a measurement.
{"fragment": "SiHCl3", "formula": "SiHCl3", "face": "IrSi(011)", "about": "Part of a network of reactions for the thermal atomic layer deposition of IrSi on itself. The slab was cut from the crystal at rev-vdW-DF2's lattice (a = 5.556, b = 3.295, c = 6.265 Å), and is 7.4 Å thick, with its lowest 50% of atoms held and Si outermost. In rev-vdW-DF2 it had the lowest surface energy, by only 1 to 3%, of 38 endings of 9 low-index faces that aren't polar, each in its smallest cell, at chemical potentials midway between those of the film's equilibria with its two neighbouring solids. In rev-vdW-DF2's tests of this slab with Cl, CO and an adatom, a finer k-mesh than the energies' moved an energy of adsorption by up to 0.03 eV (1.6%), and more held layers by 0.07 eV (4.1%), where the percentages are of those energies' mean size.", "method": "Plane-wave PAW DFT. rev-vdW-DF2 made the structures and vibrations, from starts that learned potentials proposed, and r²SCAN+rVV10, optB88-vdW and RPBE are single points on those structures. optB88-vdW is close kin to rev-vdW-DF2, so their agreement shows little, and RPBE has no dispersion, so it binds large fragments too weakly. A star marks what is adsorbed. Each fragment is alone in its cell on a clean face, where a film that grows is crowded and rough. Energies are electronic, with no zero-point energy unless they say so. The slab is Ir48Si48, with its lowest 48 atoms held, in a cell of 1.57 nm² by 25 Å, with a dipole correction. Its k-mesh is 2×2 shifted for structures and 2×2 shifted for energies, which are extrapolated from a Gaussian smearing of 0.2 eV. Each energy had a search for lower electronic states. rev-vdW-DF2's also tested for a magnet, and the other methods have spin only where it found one. Free molecules and solids were relaxed in rev-vdW-DF2 too, in cells and meshes of their own, and each method has one cutoff for them and the slab. Atoms count as bonded within 1.22 times the sum of their covalent radii plus 0.1 Å, and hollows of different stacking aren't told apart. Wavenumbers are with the slab held still, so by the reduced mass the stretch of a bond to one of its atoms is too low, by up to about half where that atom is much the lighter.", "search": "The learned potential PET-MAD relaxed 112 starts, which were made by bringing the free molecule down onto the face, so a form that lies behind a barrier isn't among them. It then tried 64 changes to the lowest. Another learned potential relaxed 144 more starts. DFT relaxed 5 of the proposed structures.", "known_errors": ["Against 9 binding energies of H, O and small molecules on Ru, Rh and Ir, derived from measurements, the mean absolute error was 0.33 eV (29% of the mean size) in rev-vdW-DF2, 0.49 (43%) in r²SCAN+rVV10, 0.33 (29%) in optB88-vdW and 0.29 (25%) in RPBE. In rev-vdW-DF2, all of them were too strong. RPBE's error is mostly that of NH₃ and two alkanes, which it binds too weakly or not at all. In rev-vdW-DF2, 7 differences between them of over 0.2 eV (0.61 on average) were 25% off, and 100% had the right sign. So rev-vdW-DF2 missed our pass mark (0.2 eV and 25%, with differences under 50% off and 85% right in sign). Trends between faces are barely tested. No measured case had a halogen, a precursor or a large ligand, or was on Mo or a compound.", "A random 75 early fragments were searched again, about three times as hard and from another seed. In rev-vdW-DF2 that found a state over 0.1 eV lower (3% of a mean formation energy) in 6 of them, by at most 0.8 eV. The larger ones among them had had about 50 to 65 starts on PET-MAD, where later ones have 112."], "first_starts_that_became_something_else_on_PET-MAD": {"SiCl3* + H*": 7}, "adsorption_energy_eV": {"reaction": "SiHCl3(g) → SiHCl3*", "rev-vdW-DF2": -0.47, "r²SCAN+rVV10": -0.54, "optB88-vdW": -0.55, "RPBE": 0.25, "range": "0.80 eV, 177% of their mean size (0.08 eV without RPBE)", "signs": "differ, but only by RPBE's"}, "formation_energy_eV": {"reaction": "3 HCl(g) + SiH4(g) → SiHCl3* + 3 H2(g)", "rev-vdW-DF2": -2.89, "r²SCAN+rVV10": -3.08, "optB88-vdW": -3.04, "RPBE": -1.89, "range": "1.19 eV, 44% of their mean size (0.19 eV without RPBE)", "signs": "agree"}, "desorption": {"about": "Whole, by detailed balance with an ideal gas, assuming that every collision sticks with no barrier, on 15 sites a nm². It may react sooner. The adsorbate's atoms vibrate harmonically on a rigid slab, with imaginary modes and those under 50 cm⁻¹ raised to that, which understates the entropy of what is loosely bound.", "°C": [200, 300, 400], "rev-vdW-DF2_zero_point_change_on_adsorbing_eV": -0.01, "free_energy_of_adsorption_at_10_Pa_eV": {"rev-vdW-DF2": [0.7, 0.94, 1.17], "r²SCAN+rVV10": [0.63, 0.87, 1.1], "optB88-vdW": [0.63, 0.86, 1.1]}, "log10_rate_constant_per_s": {"rev-vdW-DF2": [11.3, 12.0, 12.5], "r²SCAN+rVV10": [10.6, 11.4, 12.0], "optB88-vdW": [10.5, 11.4, 12.0], "range": [0.8, 0.6, 0.5]}, "unbound_at_this_structure_or_too_weakly_bound_for_a_rate_in": ["RPBE"]}, "in_rev-vdW-DF2": {"bonded": "no bond to the slab", "bonds_to_the_slab_Å": "none, and the nearest contact is 2.04 Å", "own_bonds_Å": {"Cl1–Si2": 2.05, "Si2–H3": 1.51, "Si2–Cl4": 2.04, "Si2–Cl5": 2.05}, "bader_charge_e": -0.03, "bader_charges_e": {"Cl1": -0.73, "Si2": 2.74, "H3": -0.58, "Cl4": -0.73, "Cl5": -0.73}, "work_function_eV": {"clean": 4.95, "with_it": 4.95}, "largest_move_of_a_slab_atom_Å": 0.06, "wavenumbers_cm-1": "5 13 15 44 57 65 162 166 240 445 563 568 659 727 1919", "poses_and_their_eV_above_it_on_the_structures_mesh": [["no bond to the slab", 0.0], ["no bond to the slab", 0.05]], "structure_Å": "Cl1 0.00 0.00 3.40; Si2 -0.85 1.77 2.79; H3 -1.09 1.70 1.30; Cl4 0.41 3.32 3.20; Cl5 -2.64 2.04 3.74"}, "run_times": ["a search for a fragment's poses with the learned potential PET-MAD (101 atoms): 462 s on 16 vCPUs (AMD EPYC).", "relaxations with a learned potential, and not DFT (101 atoms): 13 s on one shared H100.", "rev-vdW-DF2 relaxation of a slab, 6 runs (96 to 101 atoms): 55 to 602 s each on 16 vCPUs (AMD EPYC, Intel Xeon).", "rev-vdW-DF2 single point on a slab, with a search for lower electronic states, 3 runs (96 to 101 atoms): 29 to 266 s each on 16 vCPUs (AMD EPYC).", "r²SCAN+rVV10 single point on a slab, with a search for lower electronic states, 2 runs (96 to 101 atoms): 116 to 184 s each on 16 vCPUs (AMD EPYC, Intel Xeon).", "optB88-vdW single point on a slab, with a search for lower electronic states, 2 runs (96 to 101 atoms): 31 to 44 s each on 16 vCPUs (AMD EPYC).", "RPBE single point on a slab, with a search for lower electronic states, 2 runs (96 to 101 atoms): 21 s each on 16 vCPUs (AMD EPYC).", "rev-vdW-DF2 force constants of an adsorbate by finite differences in the DFT code (101 atoms): 575 s on 16 vCPUs (AMD EPYC)."]}